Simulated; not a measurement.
{"property": "core-level binding energies and their shifts (XPS)", "surface": "α-cristobalite SiO₂(101) with 4.9 single silanols per nm²", "species": "What this step leaves on the surface.", "step": "First ligand exchange, on α-cristobalite SiO₂(101) with 4.9 single silanols per nm²: SiMe(OMe)₃ binds at O–H and loses OMe as MeOH", "equation": "O–H* + SiMe(OMe)₃ → O–SiMe(OMe)₂* + MeOH", "notation": "A star marks what is bound to the surface. Me is methyl and OMe is methoxo.", "molecules": ["SiMe(OMe)₃, trimethoxy(methyl)silane", "MeOH, methanol"], "structure_from": "r²SCAN+rVV10 in our DFT code relaxed it, after a search with a learned potential. In that functional the step's energy is -0.82 eV, where a negative one is downhill. That doesn't show that the step occurs, and the product may have lower forms.", "series": ["Core levels after a step on several surfaces: SiMe(OMe)₃ binds at X–H and loses OMe as MeOH, changing the surface", "Core levels after a step on α-cristobalite SiO₂(101) with 4.9 single silanols per nm²: SiMeL₃ binds at O–H and loses L as HL, changing the ligand L", "Core levels after a step on α-cristobalite SiO₂(101) with 4.9 single silanols per nm²: a precursor of Si binds at O–H and loses OMe as MeOH, changing the rest of the precursor", "Core levels after a step on α-cristobalite SiO₂(101) with 4.9 single silanols per nm²: SiMe(OMe)₃ binds at O–H and loses L as HL, changing which ligand L reacts"], "slab": "The slab was cut from the bulk crystal, with two sheets of tetrahedra. Its lowest layers are held at the bulk's places, and their cut bonds are capped with H. Its top was annealed with the learned potential PET-MAD-S 1.6, and r²SCAN+rVV10 then chose among several forms. Here its cell has 66 O, 33 Si, 24 H and 3 C in all, on 1.63 nm², which makes 0.61 of the added species per nm².", "definition": "A binding energy is the energy that takes one electron out of that atom's core shell, with the other electrons relaxed and the nuclei held, as in the main line of an X-ray photoelectron spectrum (XPS). It counts from the clean face's vacuum level, with the substrate's own lines held where they are on the clean face, as spectra are aligned in practice. A measured spectrum counts from the sample's Fermi level, and so lies several eV lower, so it's the distances between the lines here, the substrate's included, that compare with one. A shift is this line less the other, so that a positive one is a higher binding energy. Its initial-state part is the change in the depth of the shell's Kohn–Sham level without a hole, and its final-state part is the rest, which is negative where the hole is better screened. Satellites, multiplets and vibrations are left out.", "method": "Plane-wave PAW DFT in VASP 6.6.1, in r²SCAN, HSE06 and PBEsol, all on that one structure, with a cutoff of 450 eV, real-space projectors, Gaussian smearing of 0.05 eV, the Γ point, and the Coulomb kernel cut off across the vacuum. The PAW files are O, Si_GW, H and C. Each energy is the difference of two self-consistent total energies, with and without the hole (ΔSCF). The hole is spherical and has no spin, and the rest of the core is frozen. The runs have no spin. The electron leaves the slab. Our own classical correction turns the thin slab, with a hole in every cell, into a thick solid with one hole. It treats the hole as a charge in a layered dielectric (after Komsa and Pasquarello, Phys. Rev. Lett. 110, 095505, 2013), whose permittivity is the slab's own answer to a field in r²SCAN. With a hole the bands' fillings are held, with few or no empty bands, so VASP's warnings of too few bands and of their order are expected. The energy is minimised until a step gains under 3 meV, or for at most 16 steps (twice, if those still gain over 30), in PBEsol from the ground state's orbitals, and then in each other functional from the last one's. That aims at the state which grows out of the ground state, though where the hole pulls an empty level down, electrons can drift into it. Charges are Bader's, from critic2, and count the hole's own. They're only a rough guide to a shift, since a hole makes its atom's basin swell, and the border between two atoms of one element moves easily. So a species' gain of Bader electrons overstates what the hole draws from the slab, most of all where its atom is bonded to the surface. A bond here is a distance within about 0.4 Å of the sum of two covalent radii. For H that is 0.3 Å, so a line's fragment may be named without an H that bridges to the surface.", "scale": "The calculation gives only differences, so each functional is made to match one measured line of each element, which no shift depends on: Si 2p3/2 at 107.1 eV in SiH4 gas (our estimate from the 107.3 eV that Ozaki et al., 2016 give for Si 2p, which we take for the doublet's centre); O 1s at 539.9 eV in H2O gas (as given by Ozaki et al., 2016); C 1s at 290.84 eV in CH4 gas (as given by Wang and Chong, 2025).", "known_errors": "Our lab check was on OH, water and small molecules on oxides, half of them on TiO₂. r²SCAN missed 14 measured shifts between two lines of one element in one sample by 0.30 eV on average, or 11% of their mean size (HSE06 by 0.31 eV and PBEsol by 0.29 eV), and by 1.1 at most, and had the right sign in 14 of the 14 of 0.2 eV or more. It missed 4 distances between lines of unlike elements by 0.34 eV on average, or 0.16% (HSE06 by 0.26 eV and PBEsol by 0.53 eV), and by 0.5 at most. That met our own marks. It had no case like this one, with such a species on this sort of substrate, so these values' errors may be larger. On the molecules by which we chose the PAW files, r²SCAN's shifts differed on average from those of all-electron PySCF, whose whole core relaxes, by 0.18 eV for Si (7%; 6 molecules; 0.11 eV in the final-state part alone), 0.03 eV for O (2%; 8 molecules; 0.05 eV in the final-state part alone) and 0.05 eV for C (1%; 10 molecules; 0.03 eV in the final-state part alone). In tests on a few insulators and semiconductors, a line moved by 0.03 eV on average and 0.16 at most with the holes twice as far apart, at the same coverage (21 holes, in PBEsol); by 0.03 eV on average and 0.10 at most with a thicker slab (9 holes, in PBEsol); by 0.01 eV on average and 0.08 at most with a finer k-mesh (15 holes, in PBEsol); by 0.03 eV on average and 0.13 at most with a cutoff of 600 eV and exact projectors (9 holes, in r²SCAN). Between our thin slabs of one compound, the distance of the substrate's own lines from each other varies by up to about 0.4 eV (0.7 in SrTiO₃). No shift of a surface species from a free molecule was checked against measurements, and such a one also has the error of the face's vacuum level. The lines are for this coverage, and include the field of the species in the other cells. In three PBEsol tests outside metals, a quarter of the coverage moved a line by 0.14 to 0.37 eV, or 14 to 27% of the species' change to the vacuum level. A line also depends on its structure: bonds 0.02 Å shorter moved one molecule's Hf 4f by 0.22 eV.", "substrate": {"about": "Its own lines are of a hole on one atom near the clean slab's middle, which is only 4 Å under its outermost atoms, moved by their initial-state shifts to the mean of that element's atoms there.", "binding_energy_eV": {"Si 2p3/2": {"r²SCAN": 108.64, "HSE06": 108.69, "PBEsol": 108.4}, "O 1s": {"r²SCAN": 537.97, "HSE06": 537.95, "PBEsol": 537.94}}, "electronic_permittivity_in_the_slab's_middle_in_r²SCAN": 2.2, "change_of_the_vacuum_level_from_the_clean_face's_in_r²SCAN_eV": -0.68}, "lines": [{"line": "Si 2p3/2", "atom": "Si1", "which_is": "Si in C3H9O2Si, bonded to 2 O and C, and to O of the surface", "atoms_like_it_with_itself": 1, "bond_lengths_ang": {"O": [1.64, 1.64], "C": [1.84], "surface O": [1.62]}, "height_over_the_clean_face's_outermost_heavy_atom_ang": 1.2, "binding_energy_eV": {"r²SCAN": 108.15, "HSE06": 108.19, "PBEsol": 108.0}, "shifts": [{"from": "the substrate's own line", "eV": {"r²SCAN": -0.49, "HSE06": -0.5, "PBEsol": -0.4}, "initial-state_part_in_r²SCAN_eV": -0.47, "final-state_part_in_r²SCAN_eV": -0.02}, {"from": "free SiMe(OMe)3's Si bonded to 3 O and C", "eV": {"r²SCAN": 0.85, "HSE06": 0.85, "PBEsol": 0.8}, "initial-state_part_in_r²SCAN_eV": 1.47, "final-state_part_in_r²SCAN_eV": -0.62}], "in_r²SCAN": {"bader_charge_without_and_with_the_hole_e": [3.1, 3.0], "species'_gain_of_bader_electrons_with_the_hole": 0.22, "correction_for_the_hole's_images_already_included_eV": 2.21}}, {"line": "O 1s", "atom": "O2", "which_is": "O in C3H9O2Si, bonded to C and Si", "atoms_like_it_with_itself": 2, "bond_lengths_ang": {"C": [1.43], "Si": [1.64]}, "hydrogen_bonds": ["accepted from O, 1.85 Å from the H"], "height_over_the_clean_face's_outermost_heavy_atom_ang": 1.4, "binding_energy_eV": {"r²SCAN": 538.45, "HSE06": 538.43, "PBEsol": 538.52}, "shifts": [{"from": "the substrate's own line", "eV": {"r²SCAN": 0.48, "HSE06": 0.48, "PBEsol": 0.58}, "initial-state_part_in_r²SCAN_eV": 0.4, "final-state_part_in_r²SCAN_eV": 0.08}, {"from": "free SiMe(OMe)3's O bonded to C and Si", "eV": {"r²SCAN": 0.59, "HSE06": 0.59, "PBEsol": 0.56}, "initial-state_part_in_r²SCAN_eV": 1.37, "final-state_part_in_r²SCAN_eV": -0.78}], "in_r²SCAN": {"bader_charge_without_and_with_the_hole_e": [-1.39, -0.78], "species'_gain_of_bader_electrons_with_the_hole": 0.11, "range_of_the_like_atoms'_initial-state_shifts_from_this_one_eV": [0.0, 0.09], "correction_for_the_hole's_images_already_included_eV": 2.21}}, {"line": "C 1s", "atom": "C3", "which_is": "C in C3H9O2Si, bonded to 3 H and O", "atoms_like_it_with_itself": 2, "bond_lengths_ang": {"H": [1.09, 1.09, 1.09], "O": [1.43]}, "height_over_the_clean_face's_outermost_heavy_atom_ang": 1.7, "binding_energy_eV": {"r²SCAN": 292.42, "HSE06": 292.45, "PBEsol": 292.32}, "shifts": [{"from": "free SiMe(OMe)3's C bonded to 3 H and O", "eV": {"r²SCAN": 0.19, "HSE06": 0.2, "PBEsol": 0.15}, "initial-state_part_in_r²SCAN_eV": 0.86, "final-state_part_in_r²SCAN_eV": -0.67}], "in_r²SCAN": {"bader_charge_without_and_with_the_hole_e": [0.47, -0.55], "species'_gain_of_bader_electrons_with_the_hole": 0.08, "range_of_the_like_atoms'_initial-state_shifts_from_this_one_eV": [0.0, 0.12], "correction_for_the_hole's_images_already_included_eV": 2.24}}, {"line": "C 1s", "atom": "C4", "which_is": "C in C3H9O2Si, bonded to 3 H and Si", "atoms_like_it_with_itself": 1, "bond_lengths_ang": {"H": [1.09, 1.09, 1.09], "Si": [1.84]}, "height_over_the_clean_face's_outermost_heavy_atom_ang": 2.4, "binding_energy_eV": {"r²SCAN": 290.55, "HSE06": 290.59, "PBEsol": 290.58}, "shifts": [{"from": "free SiMe(OMe)3's C bonded to 3 H and Si", "eV": {"r²SCAN": 0.5, "HSE06": 0.51, "PBEsol": 0.46}, "initial-state_part_in_r²SCAN_eV": 1.04, "final-state_part_in_r²SCAN_eV": -0.54}], "in_r²SCAN": {"bader_charge_without_and_with_the_hole_e": [-0.78, -1.42], "species'_gain_of_bader_electrons_with_the_hole": 0.08, "correction_for_the_hole's_images_already_included_eV": 2.3}}, {"line": "O 1s", "atom": "O5", "which_is": "surface O bonded to Si, and to Si of the species", "atoms_like_it_with_itself": 1, "bond_lengths_ang": {"Si": [1.61], "species Si": [1.62]}, "height_over_the_clean_face's_outermost_heavy_atom_ang": -0.3, "binding_energy_eV": {"r²SCAN": 538.1, "HSE06": 538.06, "PBEsol": 538.09}, "shifts": [{"from": "the substrate's own line", "eV": {"r²SCAN": 0.13, "HSE06": 0.11, "PBEsol": 0.14}, "initial-state_part_in_r²SCAN_eV": 0.14, "final-state_part_in_r²SCAN_eV": -0.01}], "in_r²SCAN": {"bader_charge_without_and_with_the_hole_e": [-1.63, -0.91], "correction_for_the_hole's_images_already_included_eV": 2.08}}], "agreement_of_the_functionals": {"shifts_whose_sign_they_agree_on": 7, "shifts_whose_sign_they_disagree_on": 0, "their_mean_span": "0.06 eV, or 13% of the shifts' mean size"}, "clean_face's_top_atoms'_binding_energies_in_r²SCAN_eV": ["O bonded to H and Si, 0.3 Å deep: 538.52", "Si bonded to 4 O, 1.4 Å deep: 108.74", "O bonded to 2 Si, 1.3 Å deep: 538.13", "Si bonded to 4 O, 1.8 Å deep: 108.64", "O bonded to 2 Si, 1.9 Å deep: 538.04", "Si bonded to 4 O, 2.3 Å deep: 108.73", "O bonded to 2 Si, 2.9 Å deep: 537.98", "Si bonded to 4 O, 2.9 Å deep: 108.63"], "structure": {"about": "In Å, with z along the outward normal. The atoms with lines are numbered, and the rest of the species and the slab's nearest atoms follow.", "cell_ang": [[12.857, 0.0, 0.0], [-2.052, 12.692, 0.0], [0.0, 0.0, 22.0]], "atoms": ["Si1 0.00 0.00 0.00", "O2 1.30 -0.97 0.22", "C3 1.18 -2.37 0.53", "C4 -1.36 -0.38 1.18", "O5 -0.55 -0.09 -1.52", "H -1.04 -0.30 2.22", "H -2.19 0.30 1.03", "H -1.74 -1.40 1.03", "C 1.44 1.97 1.19", "O 0.56 1.53 0.15", "H 2.45 1.59 1.00", "H 1.09 1.62 2.16", "H 1.45 3.05 1.18", "H 2.18 -2.79 0.57", "H 0.62 -2.89 -0.25", "H 0.67 -2.50 1.49", "Si -0.51 -0.73 -3.00", "H -0.20 2.81 -0.70", "H 2.72 -0.27 -0.73", "O 3.52 -3.26 -1.46", "O 3.42 0.34 -1.03", "O 0.11 0.35 -4.02", "O -2.00 -1.17 -3.43", "O 0.37 -2.08 -3.00", "O -0.74 3.52 -1.11", "H 4.42 -3.06 -1.19", "O -0.75 -4.45 -2.50", "Si 0.29 -3.64 -3.44", "O -3.29 1.05 -3.08", "O 2.08 1.75 -2.89", "Si 0.92 1.76 -4.01", "O 1.77 -4.24 -3.20", "Si -3.46 -0.50 -3.50"]}, "run_times": ["the ground state of a slab in VASP, in PBEsol and then r²SCAN and then HSE06, with its answer to a field (126 atoms): 1,606 s on 16 vCPUs (AMD EPYC).", "a core hole of a slab in VASP, in PBEsol and then r²SCAN and then HSE06, 5 runs (126 atoms): 586 to 1,035 s each on 16 vCPUs (AMD EPYC, Intel Xeon)."]}